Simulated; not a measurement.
{"formula": "FePd4CuGa2", "space_group": "P4/mmm", "property": "relaxed structure and formation energy", "method": {"name": "r²SCAN", "program": "dft", "known_error": "On magnetic metals in our tests, it missed measured formation enthalpies by 0.08 eV per atom and volumes by 2% on average. Its competing phases and elements may have used any of our builds. Put on one zero, their energies agreed within 0.13 meV per atom in nine of ten, but about one magnetic run in fifty ended in another state."}, "notes": ["A learned potential took the relaxation's first steps, and DFT finished it. No distortion of lower symmetry was looked for, except any that an order of spins or orbitals brings, so the crystal may be unstable against one.", "The hull is built from a list of measured and predicted phases of these elements, in the same method. Most of those were relaxed by a learned potential and then loosely by DFT, which in a few left the potential's cell as it was.", "In our tests the cohesive energies of 22 transition metals missed by 0.4 eV per atom on average, and a compound carries its elements' errors in proportion.", "The states at the Fermi level are averaged over about 0.1 eV.", "A label such as Ga1 counts that element's sites, in the structure's order.", "Our list of phases has no other structure of this formula, so none was compared.", "r²SCAN puts the magnetic metals Cr, Fe and Co too low in energy beside many of their compounds, so one that has been made can seem unstable, most of all where that element is among its competing phases. In our tests, the formation energies of CoSb, Co₂P, Zr₂Co, HfCo₂, FeGe, FeSi and Cr₃Si lay about 0.1 to 0.2 eV per atom above measured ones, but those of Pt's alloys with Cr or Fe (CrPt₃, FePt, FePt₃ and Fe₃Pt) lay about as far below.", "r²SCAN can give a metal moments that are too large, or that the real one lacks, and can choose the wrong order."], "caution": "Some of these results are doubtful; see the notes after them.", "values": {"formation_energy_eV_per_atom": -0.428, "energy_above_hull_meV_per_atom": 61, "cohesive_energy_eV_per_atom": 4.26, "band_gap_eV": 0.0, "states_at_fermi_level_per_eV_per_atom": 0.41, "unenhanced_sommerfeld_coefficient_mJ_per_K2_per_mol_of_atoms": 0.98, "density_g_per_cm3": 10.21, "volume_Å3_per_atom": 13.92, "magnetic_order": "antiferromagnetic", "kind_of_order_is_decided_in_this_method": false, "net_moment_μB_per_formula_unit": 0.0, "dimensions_of_bonding": 3, "is_polar": false, "nearest_neighbours_Å": {"Fe–Pd": 2.63, "Pd–Ga": 2.63, "Pd–Cu": 2.64}, "neighbours": {"Fe": "8 Pd at 2.63 Å and 2 Ga at 2.83 Å", "Pd": "2 Fe at 2.63 Å, 4 Ga (2 at 2.63 and 2 at 2.64 Å), 2 Cu at 2.64 Å and 2 Pd at 2.82 and 2.85 Å", "Cu": "8 Pd at 2.64 Å and 2 Ga at 2.83 Å", "Ga1": "8 Pd at 2.64 Å and 2 Fe at 2.83 Å", "Ga2": "8 Pd at 2.63 Å and 2 Cu at 2.83 Å"}, "lowest_mixture_of_other_formulas": [{"formula": "Pd2CuGa", "space_group": "I4/mmm", "share_of_atoms": 0.5, "formation_energy_eV_per_atom": -0.495, "structure_is_from": "OQMD"}, {"formula": "Pd2Ga", "space_group": "Pnma", "share_of_atoms": 0.375, "formation_energy_eV_per_atom": -0.645, "structure_is_from": "the Materials Project"}, {"formula": "Fe", "share_of_atoms": 0.125}], "energy_above_that_mixture_meV_per_atom": 61}, "structure": {"cell": {"a": 4.433, "c": 5.668}, "sites": [["Fe", "1a", 0, 0, 0], ["Pd", "4i", 0, 0.5, 0.2485], ["Cu", "1d", 0.5, 0.5, 0.5], ["Ga", "1b", 0, 0, 0.5], ["Ga", "1c", 0.5, 0.5, 0]], "relaxed_in": "r²SCAN", "before_relaxation": {"source": "a calculated one from the Open Quantum Materials Database", "space_group": "P4/mmm", "cell": {"a": 4.402, "c": 5.805}, "sites": [["Fe", "1a", 0, 0, 0], ["Pd", "4i", 0, 0.5, 0.2488], ["Cu", "1d", 0.5, 0.5, 0.5], ["Ga", "1b", 0, 0, 0.5], ["Ga", "1c", 0.5, 0.5, 0]]}}, "notes_on_the_results": {"notes": ["In a separate calculation of its elastic constants at 0 K, a strain lowered the structure's energy, so it came out mechanically unstable. These values are for it undistorted.", "The formation energy is relative to ferromagnetic bcc Fe, fcc Pd (ferromagnetic in r²SCAN, unlike the real metal; the moments lower that metal by about 10 meV per Pd atom), fcc Cu and α-Ga.", "The magnetic order is undecided, since the lowest states are too close to rank with confidence."]}, "run_times": {"relaxation_and_ground_state": ["The learned potential PET-OMat, first guess at the structure, which DFT may not use (8 atoms): 7 s on 4 vCPUs (AMD EPYC).", "r²SCAN single point, 10 runs: from 6 s (8 atoms, 72 k-points, spin-polarised) to 27 s (8 atoms, 768 k-points, spin-polarised) on 4 vCPUs (AMD EPYC), summing to 2.6 min.", "r²SCAN single point, 4 runs (spin-polarised): from 13 s (16 atoms, 256 k-points, light settings) to 21 s (32 atoms, 98 k-points, light settings) on 16 vCPUs (AMD EPYC), summing to 68 s.", "r²SCAN relaxation, 2 runs (8 atoms, spin-polarised): 8 s (360 k-points, 5 steps) and 12 s (768 k-points, 4 steps) on 16 vCPUs (AMD EPYC).", "r²SCAN single point with band energies (16 atoms, 384 k-points, bands at 121 k-points, spin-polarised): 41 s on 16 vCPUs (AMD EPYC).", "Together these used 45 vCPU-minutes."]}}